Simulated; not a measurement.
{"formula": "AgBiS2", "space_group": "R-3m", "property": "point defect", "of": {"defect": "F on S's site"}, "method": {"name": "HSE06 supercell at one k-point, with the atoms held where r²SCAN left them after a search in PBEsol, and corrected for its size", "program": "VASP 6.6.1, with our DFT code for the band gap and the permittivities, our DFT code for the step to the valence-band top, and pydefect 0.10.1 for the correction", "known_error": "Twenty donors' levels were 0.13 eV from measured ones on average, but the eight deeper than 0.1 eV were 0.3 off and the worst 1.2. Any check of this hybrid's levels against measurement, here or in the notes, used r²SCAN's step from the supercell's highest filled level to the valence-band top. None was repeated with the hybrid's own step, which is used here. That step is calculated in our DFT code, and is taken to be the same in VASP."}, "notes": ["Charges from +1 to −1 were calculated, in a supercell of 48 atoms whose images lie 10.5 Å apart. There, at one mean-value k-point, away from Γ, VASP relaxed twelve defect structures with PBEsol, and then, with r²SCAN, the best at each charge that the defect held. A relaxation stops, often at its first step in the second functional, once it is predicted to gain under 4 meV more in the first or 8 meV in the second, and that gain is counted. One that runs out of steps may have up to 50 meV left. The size correction (after Kumagai and Oba) uses a static permittivity of 34 to 116 by axis.", "Only the nearest neighbours are listed, so longer bonds may be left out.", "The remaining notes are on the crystal's structure and ground state.", "A measured crystal that otherwise matches it is reported with a distortion to a lower symmetry, which the calculated one lacks.", "A real form can lie above another if it is made at high pressure or temperature. DFT can also misrank two forms, as r²SCAN puts rutile above anatase, and hcp Co above bcc.", "r²SCAN puts Cu's and Ag's filled d levels too high, so such a compound's gap is typically 0.6 to 1.1 eV too narrow, and can close.", "With spin–orbit coupling a gap in r²SCAN is usually too narrow, so it needn't be nearer the real one than the gap without."], "caution": "Some of these results are doubtful; see the notes after them.", "values": {"host_band_gap_eV": 1.11, "stable_charges": [1, -1], "further_charges_may_be_stable": true, "transition_levels": [{"charges": "+1/-1", "above_valence_band_eV": 1.03, "below_conduction_band_eV": 0.08}]}, "structure": {"cell": {"a": 4.027, "c": 19.014}, "sites": [["Ag", "3a", 0, 0, 0], ["Bi", "3b", 0, 0, 0.5], ["S", "6c", 0, 0, 0.2524]], "relaxed_in": "r²SCAN", "starting_structure": "a measured one from the Crystallography Open Database"}, "ground_state": {"method": "r²SCAN", "program": "our DFT code", "energy_above_hull_meV_per_atom": 10, "magnetic_order": "none"}, "notes_on_the_results": {"notes": ["VASP then ran HSE06 on two of the defect's structures and on the perfect cell, with the atoms held. Those are the states that were stable in r²SCAN or might become so, and the hybrid hasn't tested any other charge. The valence-band top is the perfect cell's highest level, moved by HSE06's own step from its k-point to the true top, and the gap of 1.1 eV is HSE06's by our DFT code. These values leave out spin–orbit coupling, which narrows the ground state's gap by 0.42 eV. The step from the perfect cell's highest filled level to the valence-band top is 0.43 eV, by two HSE06 runs in our DFT code on r²SCAN's structures: the perfect supercell at its one k-point, and the crystal's own cell on a k-mesh. Having only one k-point shifts that level, usually downwards through the exact exchange, and counting the step from it cancels that error.", "As the Fermi level rises through the gap, the defect's charge goes from +1 to −1. (+1/−1) lies 1.03 eV above the valence-band top and 0.08 eV below the conduction-band bottom. It takes more than one electron at once, but there the charge 0 lies 0.08 eV higher by a hydrogen-like estimate, so near that a negative U isn't shown.", "Counting from the valence-band top, the study from r²SCAN's energies, in the same gap, has (+1/−1) at 1.02 eV.", "At a charge of +1, it has 3 Bi at 2.54 Å, where S had 3 Ag at 2.79 Å and 3 Bi at 2.84 Å (of which 3 Ag are now 3.11 to 3.18 Å away), and lies 0.5 Å off the site. At a charge of −1, it has 1 Bi at 2.27 Å and 2 Ag at 2.39 to 2.56 Å, where S had 3 Ag at 2.79 Å and 3 Bi at 2.84 Å (of which 1 Ag is now 3.43 Å away and 2 Bi are now 3.24 to 3.41 Å away), and lies 1.0 Å off the site.", "The level (+1/−1) lies so near the conduction-band bottom that the charge −1 may not be stable.", "The remaining notes are on the crystal's structure and ground state.", "The crystal's relaxation began in space group P-3m1 with 12 atoms in the primitive cell, and ended within 0.03 Å of the higher symmetry of space group R-3m.", "The crystal lies 10 meV per atom above another structure of this formula, one from our own calculations in space group P3_121."]}, "run_times": {"this_property": ["Our DFT code, r²SCAN single point (4 atoms, 108 k-points): 5 s on 4 vCPUs (AMD EPYC).", "Our DFT code, HSE06 single point with band energies (4 atoms, 196 k-points, bands at 6 k-points): 70 s on 16 vCPUs (AMD EPYC).", "Our DFT code, HSE06 single point (4 atoms, 196 k-points): 15 s on 16 vCPUs (AMD EPYC).", "Our DFT code, r²SCAN single point with band energies (4 atoms, 196 k-points, bands at 4 k-points): 6 s on 4 vCPUs (AMD EPYC).", "Our DFT code, r²SCAN DFPT Γ-point phonons, permittivity and Born charges with their ground state (4 atoms, 196 k-points, 784-point k-mesh for the density and further k-points of its own for the field's response): 71 s on 4 vCPUs (AMD EPYC).", "Our DFT code, r²SCAN DFPT Γ-point phonons with their ground state (4 atoms, 864 k-points): 16 s on 16 vCPUs (AMD EPYC).", "pydefect, finite-size charge corrections, 12 runs: 2 to 3 s each on 4 vCPUs, summing to 26 s.", "Our DFT code, HSE06 single point of the perfect supercell for the step to the valence-band top (48 atoms, 1 k-point): 12 s on 16 vCPUs (Intel Xeon).", "Our DFT code, HSE06 single point with band edges for the step to the valence-band top (4 atoms, 196 k-points): 15 s on 16 vCPUs (Intel Xeon).", "Its runs, timed or not, include those on the perfect crystal, and the semilocal search for the defect's structures."]}}